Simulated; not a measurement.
{"material": "amorphous La₄₀Sr₃₆Zr₂₄ oxide", "nominal_atomic_percent": {"La": 16.39, "O": 59.02, "Sr": 14.75, "Zr": 9.84}, "how_its_cells_were_made": "The learned potential PET-MAD-S 1.6 cooled 6 melts of about 100 atoms (starting temperature 3900 to 4500 K) at 85 to 280 K/ps, with its pressure corrected to DFT's, to 45% of their starting temperature, and then to 300 K in a few ps. VASP, in r²SCAN+rVV10 without spin, then relaxed each glass's atoms and volume at 0 K. Springs kept the hot anions from pairing. So fast a quench leaves more disorder than a real glass has, and the composition may really crystallise or unmix.", "cell": "Number 2 of 6. One cell's values scatter about the glass's.", "atoms_in_the_cell": {"La": 16, "O": 58, "Sr": 14, "Zr": 10}, "structure": {"method": "A learned potential's quench, last relaxed in r²SCAN+rVV10 by our DFT code.", "cubic_cell_side_angstrom": 11.739, "positions_angstrom": {"La": [[6.78, 6.76, 11.05], [1.08, 0.5, 5.78], [4.32, 0.71, 11.71], [3.74, 5.24, 0.42], [6.52, 8.08, 5.89], [11.35, 11.35, 10.12], [7.89, 10.93, 11.64], [2.63, 8.76, 11.35], [9.23, 8.48, 2.28], [7.25, 11.49, 3.19], [4.46, 11.53, 5.41], [0.43, 8.29, 7.61], [4.91, 8.58, 2.44], [6.46, 5.28, 3.19], [7.06, 2.88, 5.61], [0.38, 4.53, 6.18]], "O": [[2.8, 2.73, 10.94], [2.74, 1.39, 1.65], [10.73, 4.18, 8.56], [8.43, 4.82, 11.73], [7.22, 10.02, 7.15], [3.31, 10.99, 10.32], [2.38, 10.68, 4.14], [2.47, 6.19, 10.35], [0.15, 0.24, 8.0], [1.92, 6.43, 7.68], [4.47, 7.75, 7.37], [1.98, 4.11, 1.52], [8.58, 8.24, 4.91], [7.48, 3.47, 8.18], [5.34, 7.09, 4.16], [0.58, 0.34, 0.64], [10.69, 6.55, 6.52], [0.12, 9.85, 5.83], [3.07, 1.64, 5.13], [6.71, 10.49, 9.74], [3.49, 10.37, 1.34], [10.82, 4.95, 3.9], [8.31, 3.64, 2.75], [9.22, 0.62, 9.83], [0.24, 0.61, 3.3], [9.58, 10.6, 3.4], [0.77, 9.05, 9.86], [3.14, 11.25, 7.19], [5.87, 2.04, 10.23], [0.6, 9.8, 2.15], [8.57, 6.35, 2.82], [1.96, 7.62, 4.37], [11.36, 2.41, 5.7], [10.15, 10.11, 0.4], [5.77, 6.67, 1.29], [5.99, 1.28, 4.31], [7.34, 7.32, 8.4], [5.15, 2.14, 7.31], [5.78, 9.93, 4.32], [0.27, 2.11, 10.41], [5.08, 4.06, 5.01], [2.94, 7.28, 1.38], [10.99, 3.45, 1.09], [4.21, 4.67, 7.78], [9.98, 9.15, 8.45], [7.17, 9.51, 1.76], [6.3, 0.44, 1.13], [11.0, 7.79, 3.73], [10.69, 6.6, 1.08], [4.55, 7.92, 10.21], [8.45, 1.08, 6.18], [2.34, 4.39, 5.04], [8.07, 5.35, 5.55], [5.28, 5.18, 10.07], [8.32, 8.48, 10.81], [9.15, 0.89, 1.49], [1.93, 2.96, 7.46], [5.23, 3.87, 1.72]], "Sr": [[2.36, 1.04, 8.9], [10.38, 2.52, 3.55], [7.17, 0.67, 8.35], [10.65, 7.96, 10.9], [3.54, 3.04, 3.19], [4.6, 9.84, 8.64], [9.43, 10.38, 5.89], [1.28, 4.28, 9.4], [9.84, 2.98, 10.65], [3.52, 6.41, 5.56], [8.84, 5.49, 7.87], [0.96, 6.11, 2.59], [7.09, 2.71, 0.86], [10.21, 1.94, 7.69]], "Zr": [[9.63, 4.96, 1.63], [3.81, 6.46, 8.83], [1.24, 2.44, 0.5], [8.02, 9.09, 8.83], [0.77, 9.08, 4.09], [5.64, 3.5, 8.91], [1.99, 11.35, 2.27], [10.7, 11.45, 1.9], [9.63, 6.45, 4.77], [3.58, 3.24, 6.31]]}}, "density": {"method": "The volume that VASP's r²SCAN+rVV10 gave after the learned potential's quench.", "known_error": "It was 4% from the measured density (root mean square) in 45 oxide glasses and dense films.", "g_per_cm3": 5.43}, "thermal_conductivity": {"method": "Calculated by the harmonic theory of Allen and Feldman, in r²SCAN+rVV10 without spin, by our plane-wave PAW DFT code. That relaxed the cell's atoms again at its volume, to 0.003 eV/Å, and found its force constants by perturbation theory, at 500 eV and Γ. They were interpolated to 4×4×4 wavevectors, with the long-ranged forces of the Born charges. A mode's diffusivity sums its couplings to the others by the heat flux, and we gave that sum's delta function a Gaussian's standard deviation of 0.88 meV, which is four spacings of the lower half of the modes. The modes have Bose–Einstein statistics, and the structure is frozen at every temperature. Anharmonicity, the long free paths of sound waves, any electrons' heat and a film's interfaces are left out.", "known_error": "It usually reads low, and it failed its check on films. For about 55 bulk oxide glasses at room temperature, it gave a median 0.8 of the measured value, and 0.65 to 1.1 for eight in ten. About a quarter of those were measured as diffusivities, which we multiplied by our own heat capacities. For 19 oxide and nitride films the median was 0.8 too, but that range was 0.5 to 1.6, and it predicted the changes between one laboratory's films no better than assuming none. In–Zn and In–Ga–Zn oxides read 0.45 to 0.75, and no oxide of Hf or Zr could be checked. Other temperatures are nearly unchecked, and the cold values can be much lower still, as Si₃N₄'s was at 100 K.", "at_300_k_w_per_m_k": 0.726, "along_x_y_and_z_at_300_k_w_per_m_k": [0.704, 0.724, 0.751], "by_temperature_w_per_m_k": {"100 K": 0.424, "150 K": 0.552, "200 K": 0.636, "250 K": 0.69, "300 K": 0.726, "400 K": 0.768, "500 K": 0.79, "600 K": 0.803}}, "dielectric_response": {"method": "Perturbation theory in r²SCAN+rVV10 by our DFT code, on a shifted 2×2×2 mesh, with the ions' part from the harmonic modes at Γ. One soft mode can dominate that part in a cell.", "known_error": "These weren't themselves checked against measurements. In 356 oxide cells both constants were a median 2% above those of a method in VASP, whose static constant erred by about 25% against measured oxides. That one was 1.6 to 1.8 times too high for five of nine films with much La or Zr, and only 0.4 to 0.6 of the four highest measured constants, those of Nb₂O₅, SrTa₂O₆, LaLuO₃ and a bismuth borate.", "electronic_dielectric_constant": 3.95, "static_dielectric_constant": 20.8, "mean_born_charges_e": {"La": 4.02, "O": -2.49, "Sr": 2.46, "Zr": 4.58}}, "notes_on_the_results": {"remarks": ["1 of the 6 melts showed Bragg peaks at first, and ended amorphous only when cooled again, faster."]}, "run_times": ["r²SCAN+rVV10 relaxation, perturbation theory with a field and Allen–Feldman sums in our DFT code (98 atoms): 703 s on 16 vCPUs (AMD EPYC)."]}